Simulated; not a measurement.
{"formula": "Sc4Mg3In", "space_group": "R-3m", "property": "Bader charges", "method": {"name": "r²SCAN, with Bader's analysis of the density", "program": "our DFT code", "known_error": "In our tests on over 100 crystals, our DFT code's and VASP's mean charges of an element differed by 0.01 e in the median, and by about 0.3 e at most, in perchlorates, where our DFT code's match a calculation with all the electrons."}, "notes": ["Sites are numbered by element in the order of the structure's list, and are given only where an element's atoms differ by 0.05 e or more.", "A Bader charge is not an oxidation state: in a salt it's usually smaller, and in an alloy it also counts how the atoms share the space.", "Our own script averages the atoms' charges, and gives any maximum of the density on a bond between two like atoms of a non-metal or metalloid to those atoms.", "Electrons between the atoms, as in an electride, count as an atom's unless the density has a maximum there."], "structure": {"cell": {"a": 5.05, "c": 24.795}, "sites": [["Sc", "6c", 0, 0, 0.1252], ["Sc", "6c", 0, 0, 0.3755], ["Mg", "3a", 0, 0, 0], ["Mg", "6c", 0, 0, 0.2525], ["In", "3b", 0, 0, 0.5]], "relaxed_in": "r²SCAN", "starting_structure": "a calculated one from the Alexandria database"}, "values": {"mean_charges_e": {"Sc": 1.08, "Mg": -0.49, "In": -2.84}, "charges_of_unlike_sites_e": {"Sc1": 1.15, "Sc2": 1.01, "Mg1": 0.39, "Mg2": -0.93}, "mean_basin_volumes_Å3": {"Sc": 16.5, "Mg": 23.8, "In": 45.2}}, "ground_state": {"method": "r²SCAN", "program": "our DFT code", "energy_above_hull_meV_per_atom": 9, "magnetic_order": "none"}, "run_times": {"this_property": ["Our DFT code, r²SCAN single point with Bader charges (8 atoms, 500 k-points): 22 s on 4 vCPUs (AMD EPYC)."]}}